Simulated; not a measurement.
{"formula": "Mg2ZrIr2", "space_group": "Cmmm", "property": "orbital make-up of the electronic states", "method": {"name": "r²SCAN, with Löwdin's projections of the states", "program": "our DFT code", "known_error": "In our tests on 61 crystals, our DFT code and VASP agreed within 0.05 eV on a centre and 1 point on a share nine times in ten, but another choice of orbitals often changes a share by 10 to 60% of itself, and typically moves a centre by 0.1 eV, or by 0.3 for an early metal's d and 0.7 for a metal's p."}, "notes": ["Our DFT code projects the states on free atoms' orbitals, made orthogonal by Löwdin's method, and our own script averages over energy, so counts and shares are approximate.", "A shell's centre is the mean energy of the middle 80% of its filled states, over all its element's atoms, and its marks are the means around their 10% and 90% points. Its count includes its share of the bonds, so a formally empty shell has one too.", "Energies are from the Fermi level, and states are counted down to −12 eV, or −17 for Zr 4d. A shell may have gaps between its marks, so its centre is a mean and needn't be a level. Weight in a distant band can pull a mark far out, and the centre too.", "Densities of states are of both spins, and are converged to about 5%, except beside narrow peaks and in dips. Those at the Fermi level are averaged over about 0.1 eV, so beside a steep edge they take in its tail.", "These states are calculated without spin–orbit coupling, which would split Ir 5d."], "caution": "Some of these results are doubtful; see the notes after them.", "structure": {"cell": {"a": 3.155, "b": 18.831, "c": 3.133}, "sites": [["Mg", "4i", 0, 0.1742, 0], ["Zr", "2a", 0, 0, 0], ["Ir", "4j", 0, 0.411, 0.5]], "relaxed_in": "r²SCAN", "starting_structure": "a calculated one from the Alexandria database"}, "values": {"filled_shells": {"Zr 4d": {"electrons_per_atom": 3.0, "centre_eV": -3.48, "lower_mark_eV": -5.3, "upper_mark_eV": -1.0}, "Ir 5d": {"electrons_per_atom": 8.3, "centre_eV": -2.98, "lower_mark_eV": -4.6, "upper_mark_eV": -1.5}}, "states_at_the_fermi_level_per_eV_per_atom": 0.3, "mean_states_per_eV_per_atom_in_ranges_from_the_fermi_level": {"−1.5 to 0 eV": 0.41, "−0.3 to 0 eV": 0.28, "0 to 0.3 eV": 0.31, "0 to 1.5 eV": 0.57}, "shares_at_the_fermi_level_percent": {"Ir 5d": 35, "Zr 4d": 23, "the rest": 42}, "states_at_the_fermi_level_per_eV_per_atom_of_its_element": {"Zr 4d": 0.36, "Ir 5d": 0.26}}, "ground_state": {"method": "r²SCAN", "program": "our DFT code", "energy_above_hull_meV_per_atom": 103, "magnetic_order": "none"}, "notes_on_the_results": {"notes": ["Within 1.5 eV of the Fermi level the density of states, per eV and atom and averaged over about 0.1 eV, is highest (0.98) at the lower end of that range. Within 1.5 eV of the Fermi level it is lowest (0.27) at −0.75 eV.", "The rest of the states lies in shells that aren't named, such as most elements' outer s, or in no orbital, as between the atoms. At the Fermi level it is so large that the named shells are a poor description. Most metals' empty p shells aren't projected on, so their neighbours' counts and shares take in part of that weight."]}, "run_times": {"this_property": ["Our DFT code, r²SCAN single point with density of states (5 atoms, 11×11×11 k-mesh, 21×21×21 k-mesh for the density of states): 26 s on 16 vCPUs (AMD EPYC)."]}}